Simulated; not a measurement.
{"material": "amorphous SiO₂/largely crystalline HfO₂ with an oxide layer of 75% Ho and 25% Ge", "family": "dipole layers between amorphous silica and largely crystalline hafnia", "design": {"dopant": "Ho", "codopant": "Ge", "share": 25}, "added_cations_1e14_per_cm2": {"Ge": 1.81, "Ho": 5.44}, "method": "Learned potentials made this structure. NEP89 quenched the two films, and PET-MAD relaxed them, and then, with every mass set to 25 u, melted the middle of the stack at 5000 K, held it at 3200 K for 4.5 ps, cooled it to 1400 K in 9 ps and then to 100 K, and relaxed it. r²SCAN in our DFT code at 500 eV (PAW, Γ point, dipole correction) then relaxed it for up to 12 steps, towards 0.12 eV/Å. Atoms tagged 0 stayed where the potentials put them, and those tagged 2 moved as one body. The undoped stacks' and crystalline oxides' values were calculated beforehand in our DFT code, with the same PAW files. A threshold shift is the vacuum step of a blank, which is the same stack with a layer of HfO₂, less this stack's. The learned potential is poor for open 4f shells, so it melted Y in place of Ho, and only the DFT relaxation tells the two apart. There Ho is trivalent, with its 4f electrons held in the core, so their levels are left out of the gap.", "check_against_measurements": "This method missed its check: for six elements, differences between mean shifts were 0.32 V off, where 0.25 was allowed and predicting no change gives 0.44. That supports a large change's direction, and not its size. The other quantities are unchecked. No measured shift was compared for Ge. No measured shift was compared for Ho.", "limits": "There is no silicon channel, gate metal or fixed charge, and the layer was put at the interface by hand. The potentials have no explicit long-range electrostatics. PET-MAD's energies favour large dipoles more than r²SCAN's do, so it probably exaggerates differences between layers. The slab's free faces can set its gap. The melt's height is fixed by an assumed volume for each oxide, which the added thickness mostly repeats.", "note": "This is one small glass. Its step scatters from glass to glass by 0.6 to 1.2 V, depending on the layer, so only the mean of many is a prediction. A state's shares are as our DFT code divides it among the atoms, and another division would give other shares.", "caution": "Some of these results are doubtful; see the notes after them.", "zero_of_the_shifts": "The blank only adds HfO₂ to HfO₂, which should shift nothing, yet its vacuum step lies 0.26 ± 0.05 V from that of the stack with no layer, for an unknown cause. So the zero of these shifts is unsure by about that much, and those from the blank were mostly more negative than the measured ones.", "threshold_shift_of_all_cells_V": {"mean": -0.332, "standard_error": 0.077, "cells": 127, "mean_from_the_stack_with_no_layer": -0.067}, "r2SCAN": {"vacuum_step_hafnia_less_silica_eV": -2.377, "slab_gap_eV": 3.608, "highest_filled_state_shares": {"Si": 0.02, "O": 0.93, "Hf": 0.03, "Ho": 0.01, "Ge": 0.0}, "lowest_empty_state_shares": {"Si": 0.0, "O": 0.4, "Hf": 0.6, "Ho": 0.0, "Ge": 0.0}, "threshold_shift_V": 0.869, "largest_force_left_eV_per_angstrom": 0.072, "dopants": {"Ge": {"effective_coordination_number": 3.95, "oxygen_bond_angstrom": 1.767, "share_of_its_oxygens_on_Si": 0.38, "share_of_its_oxygens_on_Hf": 0.62}, "Ho": {"effective_coordination_number": 5.26, "oxygen_bond_angstrom": 2.254, "share_of_its_oxygens_on_Si": 0.42, "share_of_its_oxygens_on_Hf": 0.54}}, "Si_O_Si_bridges": 42, "oxygens_on_one_Si": 13, "O_O_bonds": 0}, "structure_from_the_learned_potentials": {"cell_angstrom": [10.5, 10.5, 29.0], "elements": "Si O O O O O O Si O Si O O Si O Si Si O O O O O O O Si O Si Si Si O Si O O Si O Si O O O Si Si O O O O O O Si Si O O O O O O Si Si O O O O O Si Si O O O O Si O Si O Si O Hf Hf O Hf Hf Hf O O Hf Hf O O Hf Hf O Hf O O O O O O O Hf O Hf Hf O O O Hf O O O O O O Hf O O Hf O O O Hf O O O Hf O O O Hf O Hf O O O O O O O Hf Hf O Hf Hf O O O O O O Ho Ge O O Ho O O Ge O O O O Ho Ho O Ho O Ho O", "tags": "000101010101000101100110101010011100000101101001111000110010110010111110122221212221221211212122211112212211221111111222222112211121212112212111111111111111111111111", "positions_angstrom": [[4.192, 7.309, 6.188], [10.113, 2.678, 6.864], [5.676, 0.878, 5.066], [5.507, 2.449, 11.901], [7.445, 2.252, 6.572], [3.126, 6.906, 12.318], [2.158, 2.069, 6.343], [5.11, 9.014, 11.69], [2.629, 6.923, 5.961], [0.248, 0.569, 11.483], [1.363, 6.406, 8.289], [2.271, 5.306, 10.454], [7.486, 5.762, 8.523], [6.693, 7.176, 8.41], [5.198, 10.013, 5.886], [8.328, 0.332, 9.692], [8.448, 8.192, 6.322], [7.707, 5.138, 9.981], [9.465, 9.028, 14.499], [10.499, 6.681, 5.921], [5.989, 3.708, 5.199], [3.185, 2.641, 10.717], [1.393, 7.756, 10.701], [3.377, 1.341, 7.139], [1.152, 9.877, 12.012], [1.363, 6.176, 6.661], [5.544, 10.35, 16.261], [5.959, 2.256, 5.949], [3.529, 9.263, 12.083], [1.162, 3.162, 7.025], [6.44, 9.789, 6.907], [9.009, 4.064, 12.035], [1.143, 6.33, 9.91], [7.735, 1.609, 12.96], [8.837, 1.728, 7.169], [5.156, 6.067, 5.829], [8.263, 9.516, 8.725], [6.666, 4.734, 7.569], [5.213, 7.354, 9.026], [0.56, 8.9, 14.848], [4.788, 8.552, 5.282], [5.801, 10.355, 12.328], [4.667, 6.187, 10.036], [4.737, 2.256, 7.049], [6.987, 0.857, 10.405], [1.644, 3.34, 8.58], [6.424, 5.077, 5.975], [6.526, 1.23, 11.904], [5.721, 7.912, 12.708], [3.279, 2.286, 13.388], [4.296, 4.605, 16.084], [8.926, 6.031, 7.839], [8.643, 1.626, 8.777], [3.774, 10.405, 6.555], [3.976, 2.939, 12.108], [8.843, 5.442, 11.138], [4.245, 7.67, 7.786], [7.83, 5.786, 5.474], [5.276, 8.649, 10.102], [1.404, 4.589, 6.338], [8.976, 5.922, 14.493], [2.06, 8.453, 12.066], [8.938, 6.659, 6.329], [8.978, 0.225, 6.557], [9.365, 10.487, 10.872], [2.813, 1.052, 8.636], [10.225, 5.706, 10.324], [2.14, 2.164, 9.612], [0.878, 1.465, 10.304], [3.601, 5.765, 11.233], [8.401, 6.728, 11.943], [8.029, 9.513, 7.115], [1.652, 8.24, 13.764], [9.51, 1.492, 23.507], [4.262, 9.325, 22.406], [0.763, 7.886, 23.93], [6.01, 1.49, 23.507], [2.515, 0.363, 19.821], [9.51, 6.741, 23.506], [5.45, 9.772, 17.88], [2.512, 8.208, 22.113], [7.759, 9.328, 22.409], [2.511, 6.738, 23.503], [4.103, 1.522, 19.528], [0.757, 5.445, 23.872], [0.761, 4.074, 22.404], [9.429, 5.541, 19.834], [7.756, 5.448, 23.879], [2.677, 5.565, 19.916], [9.506, 4.397, 18.166], [7.762, 2.64, 23.933], [7.635, 9.546, 19.957], [6.011, 2.96, 22.118], [6.0, 4.424, 18.325], [7.762, 7.889, 23.934], [4.26, 7.886, 23.932], [7.759, 4.078, 22.407], [2.108, 7.203, 18.897], [6.329, 5.655, 16.573], [5.988, 0.457, 19.663], [2.531, 9.675, 18.166], [2.511, 2.958, 22.112], [4.258, 2.637, 23.932], [4.052, 8.202, 18.443], [7.756, 0.199, 23.882], [9.499, 0.239, 21.922], [9.341, 1.773, 17.794], [4.295, 6.883, 19.979], [0.763, 2.636, 23.931], [2.506, 0.234, 21.921], [0.778, 8.527, 18.161], [7.563, 4.03, 16.425], [0.669, 9.556, 20.166], [5.937, 5.699, 19.859], [2.731, 4.502, 18.202], [0.838, 1.552, 19.638], [2.359, 2.132, 16.883], [0.761, 9.324, 22.405], [9.509, 8.213, 22.118], [6.006, 0.238, 21.922], [0.757, 0.196, 23.874], [4.26, 4.076, 22.405], [2.507, 5.484, 21.92], [9.87, 7.258, 18.922], [4.29, 4.375, 20.358], [6.011, 6.738, 23.506], [6.005, 5.487, 21.92], [7.969, 8.016, 18.42], [9.426, 9.634, 17.946], [7.698, 6.781, 19.984], [4.261, 0.195, 23.877], [7.876, 1.595, 20.004], [6.012, 8.211, 22.118], [4.267, 9.521, 20.211], [9.498, 5.488, 21.921], [9.498, 0.463, 19.619], [9.409, 4.818, 15.893], [9.51, 2.962, 22.118], [2.511, 1.489, 23.504], [7.764, 3.071, 18.455], [4.26, 5.444, 23.876], [6.306, 1.755, 18.141], [7.786, 4.269, 20.22], [0.787, 4.617, 20.205], [5.932, 7.136, 18.112], [9.445, 2.947, 14.819], [7.809, 7.582, 13.743], [2.774, 5.367, 16.592], [0.887, 10.466, 15.272], [4.436, 9.487, 15.393], [4.179, 7.6, 14.285], [4.152, 4.569, 12.16], [0.73, 8.066, 16.248], [9.136, 2.697, 13.086], [6.061, 6.758, 14.998], [1.093, 4.935, 16.215], [3.444, 7.022, 16.63], [10.443, 1.585, 12.729], [2.888, 1.023, 15.056], [9.139, 0.498, 15.826], [7.114, 10.208, 15.891], [0.87, 3.091, 18.076], [4.868, 1.318, 16.068], [4.388, 2.804, 17.628], [8.153, 6.575, 16.986]]}, "structure_after_r2SCAN": {"cell_angstrom": [10.5, 10.5, 29.0], "elements": "Si O O O O O O Si O Si O O Si O Si Si O O O O O O O Si O Si Si Si O Si O O Si O Si O O O Si Si O O O O O O Si Si O O O O O O Si Si O O O O O Si Si O O O O Si O Si O Si O Hf Hf O Hf Hf Hf O O Hf Hf O O Hf Hf O Hf O O O O O O O Hf O Hf Hf O O O Hf O O O O O O Hf O O Hf O O O Hf O O O Hf O O O Hf O Hf O O O O O O O Hf Hf O Hf Hf O O O O O O Ho Ge O O Ho O O Ge O O O O Ho Ho O Ho O Ho O", "tags": "000101010101000101100110101010011100000101101001111000110010110010111110122221212221221211212122211112212211221111111222222112211121212112212111111111111111111111111", "positions_angstrom": [[4.192, 7.309, 6.188], [10.113, 2.678, 6.864], [5.676, 0.878, 5.066], [5.676, 2.456, 12.0], [7.445, 2.252, 6.572], [3.213, 6.843, 12.072], [2.158, 2.069, 6.343], [5.124, 8.982, 11.677], [2.629, 6.923, 5.961], [0.392, 0.507, 11.436], [1.363, 6.406, 8.289], [2.311, 5.191, 10.364], [7.486, 5.762, 8.523], [6.693, 7.176, 8.41], [5.198, 10.013, 5.886], [8.417, 0.314, 9.678], [8.448, 8.192, 6.322], [7.708, 4.996, 9.905], [9.461, 8.764, 14.071], [10.499, 6.681, 5.921], [5.989, 3.708, 5.199], [3.488, 2.69, 10.516], [1.35, 7.649, 10.642], [3.377, 1.341, 7.139], [1.292, 9.812, 11.944], [1.363, 6.176, 6.661], [5.592, 9.89, 15.796], [5.959, 2.256, 5.949], [3.557, 9.18, 12.133], [1.162, 3.162, 7.025], [6.44, 9.789, 6.907], [8.963, 3.834, 11.858], [1.147, 6.21, 9.874], [7.812, 1.433, 13.127], [8.837, 1.728, 7.169], [5.156, 6.067, 5.829], [8.263, 9.516, 8.725], [6.666, 4.734, 7.569], [5.213, 7.354, 9.026], [0.501, 8.561, 14.564], [4.788, 8.552, 5.282], [5.738, 10.342, 12.352], [4.741, 6.087, 9.941], [4.737, 2.256, 7.049], [7.167, 0.779, 10.564], [1.644, 3.34, 8.58], [6.424, 5.077, 5.975], [6.598, 1.154, 12.012], [5.801, 7.83, 12.562], [3.274, 2.079, 13.119], [4.336, 4.15, 15.616], [8.926, 6.031, 7.839], [8.643, 1.626, 8.777], [3.774, 10.405, 6.555], [4.099, 2.876, 12.015], [8.865, 5.281, 11.022], [4.245, 7.67, 7.786], [7.83, 5.786, 5.474], [5.216, 8.645, 10.081], [1.404, 4.589, 6.338], [9.076, 5.658, 14.055], [2.109, 8.323, 11.947], [8.938, 6.659, 6.329], [8.978, 0.225, 6.557], [9.603, 10.431, 10.682], [2.813, 1.052, 8.636], [10.286, 5.472, 10.273], [2.254, 2.222, 9.604], [1.078, 1.619, 10.508], [3.666, 5.633, 11.085], [8.435, 6.631, 11.714], [8.029, 9.513, 7.115], [1.633, 7.958, 13.531], [9.496, 1.005, 22.976], [4.248, 8.839, 21.875], [0.749, 7.4, 23.399], [5.997, 1.004, 22.976], [2.524, -0.103, 19.283], [9.496, 6.255, 22.974], [5.53, 9.308, 17.411], [2.498, 7.722, 21.582], [7.746, 8.842, 21.878], [2.497, 6.251, 22.972], [4.115, 1.039, 18.974], [0.744, 4.959, 23.341], [0.747, 3.588, 21.873], [9.43, 5.018, 19.331], [7.742, 4.961, 23.348], [2.641, 5.022, 19.375], [9.54, 3.896, 17.676], [7.748, 2.154, 23.402], [7.594, 9.05, 19.529], [5.997, 2.474, 21.586], [5.978, 3.912, 17.817], [7.748, 7.403, 23.402], [4.246, 7.4, 23.4], [7.745, 3.591, 21.876], [2.095, 6.692, 18.395], [6.304, 5.157, 16.103], [6.002, 0.0, 19.142], [2.533, 9.176, 17.668], [2.497, 2.472, 21.581], [4.245, 2.15, 23.4], [4.057, 7.722, 17.962], [7.742, -0.288, 23.35], [9.485, -0.248, 21.391], [9.303, 1.264, 17.202], [4.263, 6.364, 19.458], [0.749, 2.15, 23.4], [2.492, -0.253, 21.39], [0.757, 8.049, 17.749], [7.608, 3.656, 15.934], [0.69, 9.103, 19.676], [5.916, 5.204, 19.34], [2.699, 3.935, 17.673], [0.86, 1.073, 18.958], [2.44, 1.626, 16.255], [0.747, 8.838, 21.874], [9.496, 7.726, 21.587], [5.992, -0.249, 21.39], [0.744, -0.291, 23.343], [4.247, 3.589, 21.873], [2.493, 4.997, 21.389], [9.872, 6.748, 18.473], [4.277, 3.872, 19.832], [5.997, 6.252, 22.975], [5.991, 5.0, 21.388], [7.962, 7.56, 18.013], [9.395, 9.115, 17.583], [7.69, 6.263, 19.512], [4.247, -0.291, 23.346], [7.88, 1.112, 19.455], [5.998, 7.725, 21.587], [4.255, 9.034, 19.696], [9.484, 5.001, 21.389], [9.511, 0.011, 19.081], [9.482, 4.714, 15.573], [9.496, 2.476, 21.587], [2.497, 1.002, 22.973], [7.767, 2.604, 17.887], [4.246, 4.958, 23.345], [6.313, 1.283, 17.591], [7.775, 3.759, 19.689], [0.773, 4.124, 19.732], [5.932, 6.657, 17.64], [9.655, 2.787, 14.688], [7.808, 7.332, 13.539], [2.804, 4.886, 16.124], [0.838, 10.092, 15.047], [4.421, 8.994, 15.073], [4.236, 7.162, 14.005], [4.186, 4.522, 12.147], [0.565, 7.563, 15.846], [9.215, 2.595, 13.006], [6.092, 6.259, 14.539], [1.129, 4.549, 15.733], [3.462, 6.541, 16.178], [10.399, 1.313, 12.773], [2.942, 0.479, 14.494], [9.057, 0.256, 15.081], [7.133, 9.702, 15.341], [0.816, 2.488, 17.276], [4.914, 0.845, 15.517], [4.392, 2.298, 17.078], [8.154, 6.161, 16.521]]}, "notes_on_the_results": {"known_limit": "Where our DFT code holds a lanthanide's 4f shell in the core, it uses pslibrary's PAW files with an added f projector. That projector was set by agreement with VASP, so a repeat in VASP isn't wholly independent. "}, "run_times": ["melt and quench of 2 cells with the learned potential PET-MAD, 64 runs (165 atoms): 2,125 to 6,753 s each on 4 vCPUs (AMD EPYC, Intel Xeon).", "r²SCAN relaxation in our DFT code, 128 runs (165 atoms): 125 to 867 s each on 16 vCPUs (AMD EPYC, Intel Xeon).", "HSE06 single point in our DFT code, 4 runs (165 atoms): 452 to 1,089 s each on 16 vCPUs (AMD EPYC, Intel Xeon)."]}